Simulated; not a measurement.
{"formula": "Sc11Nb3O24", "space_group": "P1", "property": "point defect", "of": {"defect": "interstitial H"}, "method": {"name": "r²SCAN supercell at one k-point, searched from several starting structures in PBEsol, corrected for its size, and set against HSE06's band edges", "program": "VASP 6.6.1, with our DFT code for the band edges and the permittivity, and pydefect 0.10.1 for the correction", "known_error": "Hydrogen's levels were 0.07 eV from measured ones on average in eight semiconductors, though in wide gaps it came out deep where a shallow state is also seen; formation energies were 0.5 eV off for Schottky and Frenkel pairs, nearly all in halides, and a like calculation of neutral oxygen vacancies was 0.8 eV off."}, "notes": ["Charges from +1 to −1 were calculated, in a supercell of 114 atoms whose images lie 9.3 Å apart. There, at one mean-value k-point, away from Γ, VASP relaxed eleven defect structures with PBEsol, and then, with r²SCAN, the best at each charge that the defect held. A relaxation stops, often at its first step in the second functional, once it is predicted to gain under 4 meV more in the first or 8 meV in the second, and that gain is counted. One that runs out of steps may have up to 50 meV left. The size correction (after Kumagai and Oba) uses a static permittivity of 25 to 35 by axis.", "Only its likeliest places were calculated, so a lower one may have been missed. Only the nearest neighbours are listed, so longer bonds may be left out. In such a compound of Nb, HSE06's gap may be too wide as well as too narrow, and the levels' depths err with it. The edges' error also passes into the formation energies of charged states, and of those with a shallow or localised carrier.", "The remaining notes are on the crystal's structure and ground state.", "In a wide-gap oxide of Ti, V, Nb, Ta, Mo or W, the gap in r²SCAN is typically 0 to 15% below the measured edge of absorption, by our tests."], "values": {"host_band_gap_eV": 4.8, "stable_charges": [1, -1], "transition_levels": [{"charges": "+1/-1", "above_valence_band_eV": 3.67, "below_conduction_band_eV": 1.13}], "formation_energy_with_fermi_level_at_valence_band_top_eV": {"+1": -2.07, "-1": 5.27}, "formation_energy_with_fermi_level_in_mid_gap_eV": 0.33, "growth_for_these_energies": {"favours_the_defect": "most", "chemical_potentials_from_elements_at_0_K_eV": {"H": -0.71}, "in_equilibrium_with": ["H₂ gas at 1000 K and 1 bar"]}}, "structure": {"cell": {"a": 7.866, "b": 7.887, "c": 7.921, "alpha": 71.33, "beta": 72.25, "gamma": 72.31}, "sites": [["Sc", "1a", 0, 0, 0], ["Sc", "1a", 0.02, 0.7955, 0.6767], ["Sc", "1a", 0.1776, 0.3567, 0.8835], ["Sc", "1a", 0.2123, 0.1602, 0.5556], ["Sc", "1a", 0.3159, 0.971, 0.2177], ["Sc", "1a", 0.4994, 0.4954, 0.4864], ["Sc", "1a", 0.5347, 0.2833, 0.176], ["Sc", "1a", 0.6789, 0.8613, 0.3817], ["Sc", "1a", 0.7099, 0.6495, 0.0634], ["Sc", "1a", 0.8231, 0.4649, 0.7112], ["Sc", "1a", 0.8914, 0.1789, 0.3511], ["Nb", "1a", 0.0995, 0.5815, 0.2858], ["Nb", "1a", 0.3928, 0.6759, 0.8419], ["Nb", "1a", 0.6062, 0.0791, 0.7762], ["O", "1a", 0.0194, 0.2416, 0.7842], ["O", "1a", 0.0208, 0.3498, 0.4033], ["O", "1a", 0.0982, 0.1642, 0.1095], ["O", "1a", 0.1123, 0.9897, 0.4583], ["O", "1a", 0.1904, 0.8041, 0.1544], ["O", "1a", 0.2032, 0.8935, 0.7818], ["O", "1a", 0.2502, 0.5063, 0.0333], ["O", "1a", 0.2794, 0.5882, 0.6887], ["O", "1a", 0.3298, 0.4332, 0.3643], ["O", "1a", 0.3787, 0.2137, 0.6912], ["O", "1a", 0.4371, 0.0641, 0.3713], ["O", "1a", 0.4749, 0.1511, 0.0073], ["O", "1a", 0.52, 0.7443, 0.285], ["O", "1a", 0.5157, 0.8382, 0.8952], ["O", "1a", 0.588, 0.6626, 0.6169], ["O", "1a", 0.6056, 0.4887, 0.9466], ["O", "1a", 0.6918, 0.3027, 0.6441], ["O", "1a", 0.6911, 0.4024, 0.2686], ["O", "1a", 0.742, 0.9841, 0.5552], ["O", "1a", 0.7774, 0.0793, 0.1919], ["O", "1a", 0.8303, 0.9384, 0.8685], ["O", "1a", 0.8809, 0.7072, 0.1903], ["O", "1a", 0.9333, 0.5636, 0.8676], ["O", "1a", 0.9698, 0.6586, 0.5079]], "relaxed_in": "r²SCAN", "starting_structure": "a calculated one from the Materials Project"}, "ground_state": {"method": "r²SCAN", "program": "our DFT code", "energy_above_hull_meV_per_atom": 8, "magnetic_order": "none"}, "notes_on_the_results": {"notes": ["Aligned by the mean electrostatic potential, HSE06's valence-band top lies 0.67 eV below r²SCAN's, and its conduction-band bottom 0.46 eV above r²SCAN's, whose gap is 3.67 eV with the supercell's settings. Unless it is said below, a deep level stays put while those edges move, so its depth changes by that edge's shift.", "The level (+1/−1) takes more than one electron at once (negative U), and there the charge 0 lies 0.28 eV higher with its electron self-trapped (and its self-interaction taken out).", "At a charge of +1, it has 1 O at 0.99 Å. At a charge of −1, it has 1 Nb at 1.83 Å, 1 Sc at 2.19 Å and 2 O at 2.20 Å.", "The following capture's numbers are only for information, and aren't settled, since one of its two states is never stable. At a charge of 0 the defect can capture a hole from the valence-band top, which frees 3.95 eV. The atoms then move, by 1.8 amu^½ Å in mass-weighted distance, and give 0.78 eV to phonons, so the emission peaks at 3.17 eV. Of that relaxation, 0.27 eV is the correction for the cell's size, mostly for the ions' polarisation beyond it. The motion and its forces are only those within the cell. By the forces that set off that motion, the phonons' mean energy is 80 meV, and so the Huang–Rhys factor is 9.8. That makes the band 0.59 eV wide at half its height in the cold, and 0.61 eV at 300 K. The two states' parabolas cross 3.2 eV up, which is the classical barrier to capture without light. Any error in HSE06's gap passes into these energies. This capture is at the level (+1/0), 3.95 eV above the valence-band top and 0.85 eV below the conduction-band bottom. That isn't among the levels above, since the state at a charge of 0 misses being stable by 0.28 eV where it comes nearest. In that state the electron traps itself. 76% of its orbital is on one Nb. The Nb's 7 bonds to O, of 1.96 to 2.64 Å, change by between −0.17 and +0.10 Å.", "With the Fermi level at the valence-band top, the formation energy is 1.88 eV at a charge of 0. By these runs that charge is never stable.", "H₂ is taken as no richer than at 1000 K and 1 bar, and all else is at 0 K. Steam and hydrogen's other gaseous compounds are counted only as solids at 0 K, so in a crystal that hydrogen reduces easily the true formation energy is higher. With the Fermi level less than 2.07 eV above the valence-band top its energy is below zero, so it would form until it had pushed the Fermi level back."]}, "run_times": {"this_property": ["Our DFT code, r²SCAN single point (38 atoms, 3×3×3 k-mesh): 71 s on 4 vCPUs (AMD EPYC).", "Our DFT code, HSE06 single point with band energies (38 atoms, 12 k-points, bands at 3 k-points): 5.1 min on 16 vCPUs (Intel Xeon).", "Our DFT code, r²SCAN single point with band energies (38 atoms, 60 k-points, bands at 4 k-points): 29 s on 16 vCPUs (AMD EPYC).", "Our DFT code, r²SCAN DFPT Γ-point phonons, permittivity and Born charges with their ground state (38 atoms, 3×3×3 k-mesh, further k-points of its own for the field's response): 4.9 min on 16 vCPUs (AMD EPYC).", "pydefect, finite-size charge corrections, 17 runs: 2 to 9 s each on 4 vCPUs, summing to 57 s.", "Its runs, timed or not, include those on the perfect crystal, and any on an element, but not those behind its hull of competing phases."]}}